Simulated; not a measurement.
{"formula": "Sr2Mn2SnO8", "space_group": "C2/m", "property": "phonon spectrum", "method": {"name": "harmonic phonons by finite displacements in r²SCAN+U", "program": "The DFT code for the forces and phonopy 4.13 for the dynamical matrices, with our own scripts for the force constants, their interpolation and the sums", "known_error": "In our tests of r²SCAN on magnetic insulators, mostly with a U, the highest optical frequency at Γ, without any longitudinal shift, was typically 1% from the measured one and at worst 35% (17 crystals), and the entropy, which lacks the spins' part, up to 22% too low (4). Those tests had phonopy's usual interpolation, and not this one, which hasn't been tested against measurement. It's least sure for the softest sound waves, which it can make too stiff or too soft, and so for the displacements, above all in layers, chains or molecules."}, "notes": ["The force constants are from frozen waves at 6 distinct wavevectors, on a superlattice that is at least 10 Å across.", "The LO–TO splitting is from Born charges and ε∞ found by perturbation theory with PBEsol+U, on the crystal as relaxed in PBEsol+U, with a U of 3.9 eV on Mn, so the longitudinal modes and the highest frequency are less sure than the rest.", "The optical frequencies at Γ are without the shift of the longitudinal modes.", "The sums over the modes are given whether or not the crystal survives to each temperature, and leave out anharmonicity, thermal expansion and the spins' part.", "An instability between the calculated wavevectors could be missed, as could a weak one to a uniform strain.", "The Debye temperature is that of a Debye spectrum with the same mean frequency, and can lie far from the usual one, which rests on the sound waves.", "Wavevectors q are in the reciprocal axes of the conventional cell.", "The values leave out spin–orbit coupling.", "The remaining notes are on the crystal's structure and ground state.", "In our tests on oxides, the gap in r²SCAN with a U missed measured ones by 0.5 eV on average, and was about as often too wide as too narrow.", "r²SCAN+U can choose the wrong magnetic order, or give one to a crystal that really has none."], "values": {"has_imaginary_modes": false, "highest_frequency_cm-1": 679, "optical_frequencies_at_gamma_cm-1": [139, 145, 148, 151, 164, 166, 197, 206, 217, 264, 267, 287, 300, 313, 334, 364, 364, 378, 378, 392, 405, 416, 426, 471, 475, 503, 530, 541, 543, 547, 557, 579, 603, 634, 635, 662], "highest_longitudinal_frequency_at_gamma_cm-1": 674, "frequencies_at_zone_boundary_cm-1": {"q = (1, 0, 0)": [63, 81, 100, 127, 133, 147, 155, 160, 178, 201, 205, 214, 261, 267, 289, 306, 307, 334, 360, 361, 372, 384, 384, 410, 416, 424, 470, 477, 507, 539, 546, 548, 556, 568, 582, 624, 634, 673, 679], "q = (1/2, 1/2, 0)": [76, 84, 102, 130, 132, 143, 155, 160, 168, 191, 225, 241, 247, 256, 307, 312, 326, 328, 347, 361, 361, 388, 402, 422, 433, 458, 476, 503, 516, 528, 542, 552, 557, 592, 601, 625, 627, 651, 655], "q = (1/2, 1/2, 1/2)": [84, 104, 109, 121, 137, 138, 158, 166, 182, 199, 209, 233, 273, 276, 278, 304, 320, 329, 329, 346, 375, 394, 394, 395, 440, 475, 483, 490, 522, 534, 535, 552, 583, 589, 589, 620, 642, 642, 650], "q = (1, 0, 1/2)": [86, 95, 98, 116, 126, 147, 153, 157, 175, 192, 222, 234, 241, 271, 272, 284, 309, 322, 352, 355, 359, 375, 399, 425, 444, 462, 462, 497, 516, 520, 543, 548, 560, 572, 587, 635, 638, 649, 672], "q = (0, 0, 1/2)": [96, 106, 115, 131, 142, 147, 154, 163, 165, 170, 222, 234, 241, 276, 278, 279, 307, 318, 353, 354, 354, 376, 407, 420, 444, 448, 460, 496, 519, 523, 554, 554, 587, 594, 607, 614, 620, 654, 660]}, "dispersion_cm-1": {"(ζ, 0, 0)": {"ζ = 0": [0, 0, 0, 139, 145, 148, 151, 164, 169, 206, 217, 246, 264, 267, 288, 300, 313, 334, 364, 369, 378, 380, 394, 405, 416, 426, 471, 475, 514, 530, 543, 547, 554, 557, 579, 628, 634, 662, 673], "ζ = 1/2*": [34, 51, 89, 124, 141, 146, 154, 157, 173, 205, 216, 230, 264, 266, 289, 301, 312, 334, 362, 366, 374, 382, 389, 408, 416, 425, 470, 477, 510, 538, 540, 548, 556, 563, 581, 625, 634, 668, 676], "ζ = 1": [63, 81, 100, 127, 133, 147, 155, 160, 178, 201, 205, 214, 261, 267, 289, 306, 307, 334, 360, 361, 372, 384, 384, 410, 416, 424, 470, 477, 507, 539, 546, 548, 556, 568, 582, 624, 634, 673, 679]}, "(0, ζ, 0)": {"ζ = 0": [0, 0, 0, 145, 146, 148, 151, 164, 166, 197, 206, 217, 264, 267, 287, 308, 313, 364, 364, 378, 378, 392, 405, 416, 426, 444, 471, 503, 515, 530, 541, 547, 557, 563, 603, 629, 634, 635, 662], "ζ = 1/2*": [72, 84, 121, 122, 124, 133, 158, 161, 179, 191, 221, 241, 247, 256, 305, 313, 327, 328, 346, 360, 362, 388, 403, 422, 432, 459, 475, 503, 516, 529, 541, 555, 556, 583, 616, 617, 627, 648, 656], "ζ = 1": [63, 81, 100, 127, 133, 147, 155, 160, 178, 201, 205, 214, 261, 267, 289, 306, 307, 334, 360, 361, 372, 384, 384, 410, 416, 424, 470, 477, 507, 539, 546, 548, 556, 568, 582, 624, 634, 673, 679]}, "(0, 0, ζ)": {"ζ = 0": [0, 0, 0, 139, 145, 148, 151, 164, 167, 201, 206, 217, 264, 267, 300, 304, 313, 334, 364, 364, 378, 383, 405, 410, 416, 426, 471, 475, 530, 533, 543, 547, 557, 579, 603, 634, 634, 662, 662], "ζ = 1/4*": [58, 61, 111, 131, 138, 149, 155, 161, 175, 180, 192, 225, 265, 272, 291, 292, 313, 322, 357, 360, 366, 383, 400, 420, 431, 435, 465, 486, 522, 531, 545, 552, 575, 584, 602, 623, 636, 653, 663], "ζ = 1/2": [96, 106, 115, 131, 142, 147, 154, 163, 165, 170, 222, 234, 241, 276, 278, 279, 307, 318, 353, 354, 354, 376, 407, 420, 444, 448, 460, 496, 519, 523, 554, 554, 587, 594, 607, 614, 620, 654, 660]}}, "density_of_states": {"bin_width_cm-1": 40, "percent_of_modes": [0, 2, 6, 10, 7, 5, 6, 6, 8, 8, 5, 5, 4, 10, 6, 6, 5]}, "mean_frequency_cm-1": 362, "mean_frequency_by_element_cm-1": {"Sr": 153, "Mn": 329, "Sn": 209, "O": 442}, "debye_temperature_of_the_mean_frequency_K": 695, "widest_gap_cm-1": 0, "zero_point_energy_meV_per_atom": 67.4, "vibrational_free_energy_meV_per_atom": {"50 K": 67, "100 K": 66, "200 K": 58, "298 K": 43, "600 K": -40, "1000 K": -205}, "vibrational_entropy_J_per_K_mol_atoms": {"50 K": 1.0, "100 K": 4.1, "200 K": 11.6, "298 K": 18.3, "600 K": 33.3, "1000 K": 45.4}, "isochoric_heat_capacity_J_per_K_mol_atoms": {"50 K": 2.4, "100 K": 7.1, "200 K": 14.8, "298 K": 19.0, "600 K": 23.1, "1000 K": 24.3}, "isochoric_specific_heat_at_298_K_J_per_g_K": 0.464, "mean_on_site_force_constant_N_per_m": {"Sr": 142, "Mn": 424, "Sn": 425, "O": 205}, "rms_displacement_along_one_axis_at_298_K_Å": {"Sr": 0.075, "Mn": 0.062, "Sn": 0.063, "O": 0.079}, "rms_displacement_along_one_axis_at_0_K_Å": {"Sr": 0.038, "Mn": 0.036, "Sn": 0.031, "O": 0.054}, "rms_displacement_by_axis_at_298_K_Å": {"Sr": {"a": 0.073, "b": 0.08, "c": 0.074}, "Mn": {"a": 0.067, "b": 0.06, "c": 0.059}, "Sn": {"a": 0.067, "b": 0.067, "c": 0.053}, "O": {"a": 0.081, "b": 0.079, "c": 0.076}}}, "structure": {"cell": {"a": 11.716, "b": 5.927, "c": 5.321, "beta": 109.77}, "sites": [["Sr", "4i", 0.2775, 0, 0.3213], ["Mn", "4g", 0, 0.2605, 0], ["Sn", "2c", 0, 0, 0.5], ["O", "4i", 0.0936, 0, 0.9122], ["O", "4i", 0.405, 0, 0.0445], ["O", "8j", 0.0973, 0.2323, 0.368]], "relaxed_in": "r²SCAN+U (U = 1.7 eV on Mn)", "starting_structure": "a calculated one from the Open Quantum Materials Database"}, "ground_state": {"method": "r²SCAN+U", "program": "dft", "energy_above_hull_meV_per_atom": 53, "magnetic_order": "antiferromagnetic"}, "notes_on_the_results": {"notes": ["For the interpolation, each force constant, apart from the dipoles' part, which is summed by Ewald's method, is shared among its pair's periodic images, with weights that fall as the seventh power of their distance, and the shares are then adjusted to meet Born and Huang's conditions of rotational invariance and zero stress. That leaves the modes at the superlattice's own wavevectors as they were calculated.", "The zone's boundary is listed only where a wave doubles the cell. The softest mode there has 32% of its kinetic energy on O, 31% on Mn and 30% on Sn, and moves the atoms mostly along b.", "The spectrum has no gap wider than 6 cm⁻¹.", "The forces are those of its calculated antiferromagnetic order at 0 K.", "The dispersion's lines are in the reciprocal axes of the conventional cell, and run from Γ up to the wave that doubles the primitive cell. A point with * is interpolated, which is least sure for the lowest branches, and can make a real mode imaginary, or an imaginary one real. At ζ = 0 the longitudinal modes have their shift for that direction."]}, "run_times": {"this_property": ["r²SCAN+U single point, 106 runs (spin-polarised): from 28 s (26 atoms, 96 k-points) to 2.2 min (52 atoms, 48 k-points) on 16 vCPUs, summing to 2.0 h.", "PBEsol+U single point (26 atoms, 30 k-points, spin-polarised): 15 s on 4 vCPUs (AMD EPYC).", "PBEsol+U single point (26 atoms, 120 k-points, spin-polarised): 17 s on 16 vCPUs (AMD EPYC).", "PBEsol+U relaxation (26 atoms, 30 k-points, spin-polarised, 6 steps): 11 s on 16 vCPUs (AMD EPYC).", "PBEsol+U single point with band energies, 3 runs (26 atoms, 120 k-points, spin-polarised): from 24 s (bands at 40 k-points) to 30 s (bands at 56 k-points) on 16 vCPUs (AMD EPYC), summing to 82 s.", "PBEsol+U DFPT permittivity and Born charges with their ground state (26 atoms, 64 k-points, further k-points of its own for the field's response, spin-polarised): 93 s on 16 vCPUs (AMD EPYC).", "phonopy, phonon spectrum and thermal properties from given force constants (13 atoms): 6 s on 4 vCPUs (AMD EPYC).", "phonopy, phonon spectrum and thermal properties from given force constants (13 atoms): 57 s on 1 vCPU (Intel Xeon).", "phonopy, phonon density of states from given force constants (13 atoms): 23 s on 1 vCPU (Intel Xeon).", "phonopy, phonon dispersion from given force constants (13 atoms): 1 s on 1 vCPU (Intel Xeon).", "Together these used 34 vCPU-hours."]}}